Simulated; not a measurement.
{"formula": "CdAl4As4S", "space_group": "R3m", "property": "spontaneous polarisation and its reversal", "method": {"name": "r²SCAN, with a search for a non-polar structure from which the Berry phase could be followed, at 0 K", "program": "The DFT code, with our own scripts for that search", "known_error": "The error of these figures isn't known, since our tests against measurement counted no such run."}, "notes": ["The search can miss a real ferroelectric, as in our tests it did NaNO₂, which reverses by turning its groups.", "The remaining notes are on the crystal's structure and ground state.", "The gap in r²SCAN is typically 20 to 30% too narrow, by our tests."], "caution": "Some of these results are doubtful; see the notes after them.", "values": {"spontaneous_polarisation_μC_per_cm2": null, "switching_barrier_upper_bound_meV_per_atom": null, "polar_well_depth_upper_bound_meV_per_atom": null, "ideal_switching_field_upper_bound_MV_per_cm": null}, "structure": {"cell": {"a": 4.029, "c": 49.662}, "sites": [["Cd", "3a", 0, 0, 0], ["Al", "3a", 0, 0, 0.1995], ["Al", "3a", 0, 0, 0.4012], ["Al", "3a", 0, 0, 0.5988], ["Al", "3a", 0, 0, 0.8002], ["As", "3a", 0, 0, 0.1498], ["As", "3a", 0, 0, 0.549], ["As", "3a", 0, 0, 0.7505], ["As", "3a", 0, 0, 0.948], ["S", "3a", 0, 0, 0.3555]], "relaxed_in": "r²SCAN", "starting_structure": "a calculated one, made by putting other elements into a structure from the Materials Project or the Crystallography Open Database and relaxing it with the learned potential PET-OMat"}, "ground_state": {"method": "r²SCAN", "program": "dft", "energy_above_hull_meV_per_atom": 0, "magnetic_order": "none"}, "notes_on_the_results": {"notes": ["This run failed a check, so its figures are only in these notes, as calculated, and aren't given as values. The non-polar structure that was found is so distant that, without a firm path to it, it says little of the polar well.", "No polarisation or barrier is given. The reference is a non-polar structure halfway to the reversed crystal, but on the way to it the gap closes, or falls under 0.15 eV, in r²SCAN (whose gaps are usually too narrow). Each atom is taken straight to a nearby place of its kind in the reversed copy, so routes on which a group turns far, and most on which layers slide, aren't tried.", "Relaxed with its symmetry held, the reference has space group C2/m, and came out 362 meV per atom above the crystal.", "With its own axes and origin, it has a = 6.702 Å, b = 4.419 Å, c = 16.906 Å and beta = 100.98°, with Cd at 2a (0, 0, 0), Al at 4i (0.0899, 0, 0.3564), Al at 4i (0.2997, 0, 0.7591), As at 4i (0.0319, 0, 0.2006), As at 4i (0.241, 0, 0.6029) and S at 2b (0, 0.5, 0).", "The reference lies so high that it says little of how firmly the crystal is polar, and no depth is given for the polar well.", "The search found only far references, which take a large shear, or a shift of over 1.2 Å for some atom or 0.56 Å as a root mean square. A real crystal may well not switch by so long a route."]}, "run_times": {"this_property": ["r²SCAN relaxation (10 atoms, 48 k-points, 15 steps): 46 s on 4 vCPUs (AMD EPYC).", "r²SCAN relaxation, 2 runs (10 atoms): 10 s (162 k-points, 2 steps) and 15 s (100 k-points, 6 steps) on 16 vCPUs (AMD EPYC).", "r²SCAN single point with band energies (10 atoms, 98 k-points, bands at 176 k-points): 16 s on 16 vCPUs (AMD EPYC).", "r²SCAN single point with band energies, 2 runs (10 atoms, 98 k-points): 17 s (bands at 22 k-points) and 21 s (bands at 43 k-points) on 4 vCPUs (AMD EPYC).", "r²SCAN single point with Berry-phase polarisation, 4 runs (10 atoms, 7×7×7 k-mesh): 36 to 51 s each on 16 vCPUs (AMD EPYC), summing to 3.1 min.", "r²SCAN single point with Berry-phase polarisation, stopped by an error, 2 runs (10 atoms, 7×7×7 k-mesh): 24 to 37 s each on 16 vCPUs (AMD EPYC).", "Together these used 83 vCPU-minutes."]}}